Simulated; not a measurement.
{"formula": "Ga2GeO5", "space_group": "Pnnm", "property": "refractive index and optical absorption", "method": {"name": "r²SCAN by independent particles, moved to HSE06's gap, without excitons, local fields, phonons or spin–orbit coupling", "program": "dft", "known_error": "In our tests on 54 crystals with direct gaps over 1.2 eV, it missed the refractive index measured below the gap by 3% on average, while Abbe numbers were about a quarter too high, and absorption near the edge was often only half the measured."}, "notes": ["The remaining notes are on the crystal's structure and ground state.", "The gap in r²SCAN is typically 20 to 30% too narrow, by our tests."], "structure": {"cell": {"a": 8.12, "b": 8.286, "c": 5.842}, "sites": [["Ga", "4e", 0, 0, 0.2437], ["Ga", "4g", 0.1304, 0.3601, 0], ["Ge", "4g", 0.2464, 0.7511, 0], ["O", "4g", 0.0741, 0.1367, 0], ["O", "4g", 0.1003, 0.5983, 0], ["O", "4g", 0.4309, 0.638, 0], ["O", "8h", 0.2289, 0.8732, 0.2439]], "relaxed_in": "r²SCAN", "starting_structure": "a calculated one from the Materials Cloud three-dimensional crystals database, as copied in the data set Massive Atomic Diversity"}, "values": {"refractive_index_at_long_wavelengths": 1.75, "electronic_permittivity": 3.07, "refractive_index_at_589_nm": 1.77, "refractive_index_at_589_nm_by_polarisation": {"along a": 1.77, "along b": 1.78, "along c": 1.77}, "birefringence_at_long_wavelengths": 0.013, "birefringence_at_589_nm": 0.015, "abbe_number": 47, "onset_of_direct_absorption_at_1_per_μm_eV": 4.86, "onset_above_band_gap_eV": 0.39, "onset_of_direct_absorption_at_10_per_μm_eV": 5.89, "direct_absorption_at_589_nm_per_μm": 0, "efficiency_of_an_ideal_solar_cell_0.5_μm_thick_by_direct_absorption_percent": 0.0}, "ground_state": {"method": "r²SCAN", "program": "dft", "energy_above_hull_meV_per_atom": 14, "magnetic_order": "none"}, "notes_on_the_results": {"notes": ["Every transition is moved up by 1.19 eV, which makes the least direct gap 4.48 eV, as in HSE06. That is also its band gap.", "The transition across r²SCAN's least direct gap, at Γ, is forbidden or nearly so: its Kane energy 2|p|²/m is under 0.01 eV. The first transition at that point whose mean Kane energy is 1 eV or more lies 0.16 eV higher.", "Direct absorption that is under 1 per μm, but can still matter in a thick piece, begins at the least direct gap of 4.48 eV.", "Some polarisation reaches 1 per μm at 4.67 eV, and at 5.40 eV all of them do, a spread of 0.73 eV. By axis, it is first reached at 4.67 eV along a, 4.98 eV along b and 5.40 eV along c.", "Up to 11 eV, the mean ε₂, smoothed, has a peak of 3.2 at 10.6 eV.", "The onsets share the error of HSE06's gap. In our tests on crystals other than halides to which it gave 4 to 6 eV, HSE06 missed 14 measured band gaps by 0.4 eV on average, nearly always too narrow, and 28 edges of absorption by as much, either way."]}, "run_times": {"this_property": ["HSE06 single point (32 atoms, 16 k-points): 59 s on 16 vCPUs (AMD EPYC).", "r²SCAN single point with independent-particle optics, 2 runs (32 atoms, 48 k-points): 44 s (1 k-point for the optics, 48 empty bands) and 18 min (88 empty bands) on 4 vCPUs (Intel Xeon).", "Together these used 92 vCPU-minutes."]}}